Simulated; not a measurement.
{"formula": "Ba2CuAuO4", "space_group": "P4/mmm", "property": "relaxed structure and formation energy", "method": {"name": "r²SCAN", "program": "dft", "known_error": "On oxides and halides in our tests, it missed measured formation enthalpies by 0.07 eV per atom and volumes by 1% on average. Its competing phases and elements may have used any of our builds. Put on one zero, their energies agreed within 0.13 meV per atom in nine of ten, but about one magnetic run in fifty ended in another state."}, "notes": ["A learned potential took the relaxation's first steps, and DFT finished it. No distortion of lower symmetry was looked for, except any that an order of spins or orbitals brings, so the crystal may be unstable against one.", "The values with spin–orbit coupling rest on a further run, with no atom moved and the spins started along c. All the others leave it out.", "The hull is built from a list of measured and predicted phases of these elements, in the same method. Most of those were relaxed by a learned potential and then loosely by DFT, which in a few left the potential's cell as it was.", "In our tests the cohesive energies of 22 transition metals missed by 0.4 eV per atom on average, and a compound carries its elements' errors in proportion.", "The states at the Fermi level are averaged over about 0.1 eV.", "A label such as O1 counts that element's sites, in the structure's order.", "The formation energy is relative to bcc Ba, fcc Cu, fcc Au and O₂ molecules.", "Our list of phases has no other structure of this formula, so none was compared.", "r²SCAN binds monovalent Cu in oxides too weakly against divalent Cu and the metal, by about 0.1 eV for each Cu atom in our test against measurement. So it makes Cu₂O unstable against CuO and Cu, though the real one is stable.", "Without a U, r²SCAN can turn an insulating oxide or halide with moments into a metal.", "r²SCAN can give a metal moments that are too large, or that the real one lacks, and can choose the wrong order."], "caution": "Some of these results are doubtful; see the notes after them.", "structure": {"cell": {"a": 3.826, "c": 9.207}, "sites": [["Ba", "2g", 0, 0, 0.2177], ["Cu", "1c", 0.5, 0.5, 0], ["Au", "1d", 0.5, 0.5, 0.5], ["O", "2f", 0, 0.5, 0], ["O", "2h", 0.5, 0.5, 0.2865]], "relaxed_in": "r²SCAN", "before_relaxation": {"source": "a calculated one, made by putting other elements into a structure from the Materials Project or the Crystallography Open Database and relaxing it with the learned potential PET-OMat", "space_group": "P4/mmm", "cell": {"a": 3.879, "c": 9.406}, "sites": [["Ba", "2g", 0, 0, 0.2168], ["Cu", "1c", 0.5, 0.5, 0], ["Au", "1d", 0.5, 0.5, 0.5], ["O", "2f", 0, 0.5, 0], ["O", "2h", 0.5, 0.5, 0.29]]}}, "values": {"formation_energy_eV_per_atom": -1.753, "energy_above_hull_meV_per_atom": 34, "cohesive_energy_eV_per_atom": 4.6, "band_gap_eV": 0.0, "states_at_fermi_level_per_eV_per_atom": 0.5, "unenhanced_sommerfeld_coefficient_mJ_per_K2_per_mol_of_atoms": 1.17, "density_g_per_cm3": 7.38, "volume_Å3_per_atom": 16.85, "magnetic_order": "ferromagnetic", "kind_of_order_is_decided_in_this_method": false, "net_moment_μB_per_formula_unit": 0.64, "formation_energy_with_spin_orbit_eV_per_atom": -1.758, "band_gap_with_spin_orbit_eV": 0.0, "states_at_fermi_level_with_spin_orbit_per_eV_per_atom": 0.45, "dimensions_of_bonding": 3, "is_polar": false, "nearest_neighbours_Å": {"Cu–O": 1.91, "Au–O": 1.97, "Ba–O": 2.77}, "neighbours": {"Ba": "8 O (4 at 2.77 and 4 at 2.78 Å)", "Cu": "6 O (4 at 1.91 and 2 at 2.64 Å) [CuO₄ square]", "Au": "2 O at 1.97 Å (180° apart)", "O1": "2 Cu at 1.91 Å (180° apart) and 4 Ba at 2.77 Å", "O2": "1 Au at 1.97 Å, 1 Cu at 2.64 Å and 4 Ba at 2.78 Å"}, "shortest_distances_of_other_pairs_Å": {"Ba–Cu": 3.37, "Ba–Au": 3.75, "Ba–Ba": 3.83, "Cu–Cu": 3.83, "Au–Au": 3.83}, "lowest_mixture_of_other_formulas": [{"formula": "Ba2AuO3", "space_group": "Cmcm", "share_of_atoms": 0.5, "formation_energy_eV_per_atom": -2.098, "structure_is_by_analogy": true}, {"formula": "Ba2Cu3O6", "space_group": "P2/m", "share_of_atoms": 0.458, "formation_energy_eV_per_atom": -1.609, "structure_is_from": "Alexandria"}, {"formula": "Au", "share_of_atoms": 0.042}], "energy_above_that_mixture_meV_per_atom": 34}, "notes_on_the_results": {"notes": ["Through its 8 O, Ba shares faces with 5 Ba and 4 Cu, and corners with 8 Ba. Through its 6 O, Cu shares faces with 8 Ba, and corners with 4 Cu (Cu–O–Cu 180°). That count leaves out Au.", "The magnetic order is undecided, since the lowest states are too close to rank with confidence."]}, "run_times": {"relaxation_and_ground_state": ["r²SCAN single point, 14 runs: from 8 s (8 atoms, 128 k-points, light settings) to 46 s (8 atoms, 648 k-points, spin-polarised) on 4 vCPUs (AMD EPYC), summing to 4.6 min.", "r²SCAN single point, 3 runs (16 atoms, 392 k-points, spin-polarised): 21 to 33 s each on 16 vCPUs (AMD EPYC), summing to 80 s.", "r²SCAN relaxation (8 atoms, 294 k-points, spin-polarised, 6 steps): 13 s on 16 vCPUs (AMD EPYC).", "r²SCAN single point with band energies (8 atoms, 784 k-points, bands at 160 k-points, spin-polarised): 21 s on 16 vCPUs (AMD EPYC).", "r²SCAN single point with density of states (8 atoms, 128 k-points, 1,024-point k-mesh for the density of states, spin-polarised): 36 s on 4 vCPUs (AMD EPYC).", "r²SCAN+SOC single point with density of states (8 atoms, 128 k-points, 1,024-point k-mesh for the density of states): 63 s on 16 vCPUs (AMD EPYC).", "Together these used 68 vCPU-minutes."]}}